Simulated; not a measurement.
{"formula": "Cs2KU2O7", "space_group": "Cmcm", "property": "orbital make-up of the electronic states", "method": {"name": "r²SCAN+U (U = 1 eV on uranium), with Löwdin's projections of the states", "program": "dft", "known_error": "We haven't tested it with a U on an f shell, and without a U another choice of orbitals often changes a share by 10 to 60% of itself, and typically moves a centre by 0.1 eV, or by 0.3 for an early metal's d and 0.7 for a metal's p."}, "notes": ["The DFT code projects the states on free atoms' orbitals, made orthogonal by Löwdin's method, and our own script averages over energy, so counts and shares are approximate.", "A shell's centre is the mean energy of the middle 80% of its filled states, over all its element's atoms, and its marks are the means around their 10% and 90% points. Its count includes its share of the bonds, so a formally empty shell has one too.", "What a shell has below the lowest energy that is counted, as in the 2s bands of N, O and F, is left out, so its count can be short.", "Energies are from the valence-band top, and states are counted down to −12 eV, or −17 for Cs 5p and K 3p. A shell may have gaps between its marks, so its centre is a mean and needn't be a level. Weight in a distant band can pull a mark far out, and the centre too.", "The U lowers the filled states of the shell that it acts on and raises the empty ones, so these figures depend on its size.", "In reality the 5f states of U are much changed by spin–orbit coupling and by correlation, which are left out, so their figures are only a rough guide.", "The shares of the highest filled and the lowest empty state are means over any states that are degenerate with them. Those within 0.3 eV can differ, since a flatter band nearby can outweigh that state.", "The rest of the states lies in shells that aren't named, such as most elements' outer s, or in no orbital, as between the atoms. Most metals' empty p shells aren't projected on, so their neighbours' counts and shares take in part of that weight.", "The empty d shell of Cs isn't projected on, so the other atoms' shares take in part of that weight.", "The d shell of U is wide enough to take in part of the neighbours' states, so its weight in the filled states can be too high.", "These states are calculated without spin–orbit coupling, which would split Cs 5p.", "The remaining notes are on the crystal's structure and ground state.", "The ground state's moments on uranium are the spins alone, without the orbital moments that spin–orbit coupling brings. The real moments on uranium, and their order, may be quite different, or they may vanish.", "In our tests on UO₂, CeO₂ and CeF₃, the gap in r²SCAN+U was about 1 to 3 eV too narrow (against the measured gaps in Chen and Kaltsoyannis, J. Phys. Chem. C 126, 11426, 2022; Lukens et al., Chemical Science, 2023; and Itoh et al., Journal of Luminescence, 2009).", "With spin–orbit coupling a gap in r²SCAN+U is usually too narrow, so it needn't be nearer the real one than the gap without.", "r²SCAN+U can choose the wrong magnetic order, or give one to a crystal that really has none.", "With a U, an order of the f orbitals can distort a crystal far more than it really does."], "caution": "The crystal's structure or ground state is in some doubt; see the notes after the results.", "values": {"filled_shells": {"Cs 5p": {"electrons_per_atom": 5.9, "centre_eV": -8.05, "lower_mark_eV": -8.5, "upper_mark_eV": -7.2}, "K 3p": {"electrons_per_atom": 6.0, "centre_eV": -12.91, "lower_mark_eV": -13.0, "upper_mark_eV": -12.9}, "U 6d": {"electrons_per_atom": 1.7, "centre_eV": -3.86, "lower_mark_eV": -5.5, "upper_mark_eV": -2.7}, "U 5f": {"electrons_per_atom": 2.5, "centre_eV": -2.2, "lower_mark_eV": -3.6, "upper_mark_eV": 0.0}, "O 2p": {"electrons_per_atom": 4.7, "centre_eV": -2.79, "lower_mark_eV": -4.4, "upper_mark_eV": -1.5}}, "shares_within_0.3_eV_of_the_valence_band_top_percent": {"U 5f": 99, "the rest": 1}, "shares_within_0.3_eV_of_the_conduction_band_bottom_percent": {"U 5f": 99, "the rest": 1}, "shares_of_the_highest_filled_state_percent": {"U 5f": 99, "the rest": 1}, "shares_of_the_lowest_empty_state_percent": {"U 5f": 99, "the rest": 1}, "other_spins_edge_below_the_valence_band_top_eV": 0.84, "other_spins_edge_above_the_conduction_band_bottom_eV": 0.04, "top_and_bottom_have_opposite_spins": true}, "structure": {"cell": {"a": 6.147, "b": 23.745, "c": 6.147}, "sites": [["Cs", "4c", 0, 0.0582, 0.25], ["Cs", "4c", 0, 0.4414, 0.25], ["K", "4c", 0, 0.25, 0.25], ["U", "4c", 0, 0.6607, 0.25], ["U", "4c", 0, 0.8406, 0.25], ["O", "4c", 0, 0.5786, 0.25], ["O", "4c", 0, 0.7482, 0.25], ["O", "4c", 0, 0.9237, 0.25], ["O", "16h", 0.2454, 0.3378, 0.5043]], "relaxed_in": "r²SCAN+U (U = 1 eV on uranium)", "starting_structure": "a calculated one from the Alexandria database"}, "ground_state": {"method": "r²SCAN+U", "program": "dft", "energy_above_hull_meV_per_atom": 28, "magnetic_order": "ferromagnetic"}, "notes_on_the_results": {"notes": ["The highest energy at which Cs 5p holds most of the states is −7.67 eV, and the next band begins 2.50 eV above that. The highest energy at which K 3p holds most of the states is −12.82 eV, and the next band begins 4.10 eV above that.", "The remaining notes are on the crystal's structure and ground state.", "The crystal's structure is within 0.1 Å of space group I4/mmm.", "The crystal's relaxation began in space group I4/mmm with 12 atoms in the primitive cell, and didn't keep that symmetry.", "The electrons with a U may settle in several states, and this is the lowest that a search found in this cell."]}, "run_times": {"this_property": ["r²SCAN+U single point with density of states (24 atoms, 100 k-points, 900-point k-mesh for the density of states, spin-polarised): 5.7 min on 16 vCPUs (Intel Xeon)."]}}